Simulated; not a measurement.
{"formula": "W2RuIr9", "space_group": "P4/mmm", "property": "magnetic ground state among collinear orders", "method": {"name": "r²SCAN", "program": "dft", "known_error": "On metals with no moment on V to Ni or in an f shell in our tests, it told rightly whether a magnet has a net moment or is an antiferromagnet in 4 of 7, gave moments to 7 of 18 that have no magnetic order, and made weak magnets' moments several times too large. Its competing phases and elements may have used any of our builds. Put on one zero, their energies agreed within 0.13 meV per atom in nine of ten, but about one magnetic run in fifty ended in another state."}, "notes": ["The moments are spins alone, and a site's is that within a sphere whose radius is about 0.4 of its atom's shortest bond.", "A label such as Ir1 counts that element's sites, in the structure's order.", "The values with spin–orbit coupling rest on a further run, with no atom moved and the spins started along c. All the others leave it out.", "r²SCAN can give a metal moments that are too large, or that the real one lacks, and can choose the wrong order."], "caution": "Some of these results are doubtful; see the notes after them.", "structure": {"cell": {"a": 3.861, "c": 11.554}, "sites": [["W", "2g", 0, 0, 0.3292], ["Ru", "1a", 0, 0, 0], ["Ir", "1c", 0.5, 0.5, 0], ["Ir", "2e", 0, 0.5, 0.5], ["Ir", "2h", 0.5, 0.5, 0.3338], ["Ir", "4i", 0, 0.5, 0.168]], "relaxed_in": "r²SCAN", "starting_structure": "a calculated one from the Alexandria database"}, "values": {"magnetic_order": "antiferromagnetic", "kind_of_order_is_decided_in_this_method": false, "net_moment_μB_per_formula_unit": 0.0, "site_moments_μB": {"W": [0.04, -0.04], "Ru": [0.49, -0.49], "Ir1": [0.09, -0.09]}, "with_spin_orbit": {"sizes_of_spin_moments_μB": {"Ru": 0.0}}, "without_it_on_the_same_k_points": {"sizes_of_spin_moments_μB": {"Ru": 0.3}}, "list_of_orders": [{"order": "the ground state's order (spins opposed in none of the Ru–Ru pairs at 3.86 Å and all at 11.56 Å)", "energy_meV_per_magnetic_atom": -12.2}, {"order": "spins opposed in all of the Ru–Ru pairs at 3.86 Å and none at 11.56 Å (1.0 μB on Ru)", "energy_meV_per_magnetic_atom": -8.7}, {"order": "spins opposed in all of the Ru–Ru pairs at 3.86 Å and all at 11.56 Å (0.9 μB on Ru)", "energy_meV_per_magnetic_atom": -7.1}, {"order": "spins opposed in half of the Ru–Ru pairs at 3.86 Å and none at 11.56 Å (0.7 μB on Ru)", "energy_meV_per_magnetic_atom": -4.1}, {"order": "parallel spins (0.6 μB on Ru)", "energy_meV_per_magnetic_atom": 0}]}, "ground_state": {"method": "r²SCAN", "program": "dft", "energy_above_hull_meV_per_atom": 54}, "notes_on_the_results": {"notes": ["By their coarse meshes of k-points, the list's energies can be several meV off.", "The magnetic order is undecided, since the lowest states are too close to rank with confidence. One of them has a net moment of 0.8 μB per formula unit, and the values are for another. Spins are parallel out to 10.92 Å, and opposed in all of the Ru–Ru pairs at 11.55 Å and in none at 11.58 Å. The spins form alternating (001) layers, 11.6 Å apart.", "This is the lowest state found from seven collinear starts. The list's distances and energies, per Ru, are from rougher runs with fewer k-points, on the structure relaxed from parallel spins. With the two compared states relaxed and with the full k-points, this state lies 1.4 meV per Ru below parallel spins. The list leaves out further states, from −3.0 up.", "The moments vanish in a run with spin–orbit coupling, so the magnetic order that is given may exist only without it."]}}